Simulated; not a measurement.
{"material": "amorphous SiO₂/largely crystalline HfO₂ with an oxide layer of 75% V and 25% Ti", "family": "dipole layers between amorphous silica and largely crystalline hafnia", "design": {"dopant": "V", "codopant": "Ti", "share": 25}, "added_cations_1e14_per_cm2": {"Ti": 1.81, "V": 5.44}, "method": "Learned potentials made this structure. NEP89 quenched the two films, and PET-MAD relaxed them, and then, with every mass set to 25 u, melted the middle of the stack at 5000 K, held it at 3200 K for 4.5 ps, cooled it to 1400 K in 9 ps and then to 100 K, and relaxed it. r²SCAN at 500 eV (PAW, Γ point, dipole correction) then relaxed it for up to 12 steps, towards 0.12 eV/Å. Atoms tagged 0 stayed where the potentials put them, and those tagged 2 moved as one body. The undoped stacks' and crystalline oxides' values were calculated beforehand in the DFT code, with the same PAW files. A threshold shift is the vacuum step of a blank, which is the same stack with a layer of HfO₂, less this stack's.", "check_against_measurements": "This method missed its check: for six elements, differences between mean shifts were 0.32 V off, where 0.25 was allowed and predicting no change gives 0.44. That supports a large change's direction, and not its size. The other quantities are unchecked. Measured with Ti alone, in other stacks: about +0.25 V for 1 nm of its oxide (Maeng et al., Applied Physics Letters 96, 082905, 2010). No measured shift was compared for V.", "limits": "There is no silicon channel, gate metal or fixed charge, and the layer was put at the interface by hand. The potentials have no explicit long-range electrostatics. PET-MAD's energies favour large dipoles more than r²SCAN's do, so it probably exaggerates differences between layers. The slab's free faces can set its gap. The melt's height is fixed by an assumed volume for each oxide, which the added thickness mostly repeats.", "note": "This is one small glass. Its step scatters from glass to glass by 0.6 to 1.2 V, depending on the layer, so only the mean of many is a prediction. A state's shares are as the DFT code divides it among the atoms, and another division would give other shares.", "zero_of_the_shifts": "The blank only adds HfO₂ to HfO₂, which should shift nothing, yet its vacuum step lies 0.26 ± 0.05 V from that of the stack with no layer, for an unknown cause. So the zero of these shifts is unsure by about that much, and those from the blank were mostly more negative than the measured ones. This layer's mean shift is negative from the blank and positive from the stack with no layer, so the calculation doesn't show which way it moves a threshold.", "threshold_shift_of_all_cells_V": {"mean": -0.222, "standard_error": 0.061, "cells": 125, "mean_from_the_stack_with_no_layer": 0.061}, "r2SCAN": {"vacuum_step_hafnia_less_silica_eV": -1.539, "slab_gap_eV": 2.058, "highest_filled_state_shares": {"O": 0.95, "Si": 0.0, "Hf": 0.03, "V": 0.01, "Ti": 0.0}, "lowest_empty_state_shares": {"O": 0.27, "Si": 0.0, "Hf": 0.03, "V": 0.69, "Ti": 0.0}, "threshold_shift_V": -0.141, "largest_force_left_eV_per_angstrom": 0.072, "dopants": {"Ti": {"effective_coordination_number": 4.16, "oxygen_bond_angstrom": 1.863, "share_of_its_oxygens_on_Si": 0.25, "share_of_its_oxygens_on_Hf": 0.38}, "V": {"effective_coordination_number": 3.7, "oxygen_bond_angstrom": 1.717, "share_of_its_oxygens_on_Si": 0.21, "share_of_its_oxygens_on_Hf": 0.5}}, "Si_O_Si_bridges": 43, "oxygens_on_one_Si": 10, "O_O_bonds": 0}, "structure_from_the_learned_potentials": {"cell_angstrom": [10.5, 10.5, 30.0], "elements": "O O Si O O Si O Si Si O O O Si O O O O O O O O O O Si O O O O O Si Si O Si Si O O O O Si O O O O Si Si O Si Si Si O O Si Si O Si O O O Si O O O Si O Si O O Si O O O Si O O Hf O O O Hf O Hf O O O O O O Hf O O Hf O O O O O Hf O Hf O Hf O Hf O Hf Hf O Hf Hf Hf O Hf O O Hf O O Hf O Hf O Hf O O O O O O O O Hf Hf O Hf O O O O Hf O Hf O O O V O O V O O O O V O V O O O O O V O O O O Ti Ti V O O O", "tags": "101110010000011110111100011001100101111000100010100000101101001000011010121221211211122112111121122211222212222121212122112212211112111222211212111111111111111111111111111", "positions_angstrom": [[5.574, 8.61, 10.77], [4.267, 9.809, 8.888], [9.07, 1.163, 15.216], [6.069, 10.455, 13.496], [7.786, 9.69, 11.572], [1.011, 0.326, 6.84], [6.202, 9.382, 6.967], [6.861, 9.399, 10.246], [4.406, 6.244, 7.309], [1.91, 1.123, 5.739], [3.037, 5.492, 7.7], [6.726, 3.792, 5.279], [10.164, 8.204, 6.728], [1.28, 6.291, 9.765], [8.532, 0.606, 13.806], [1.044, 9.523, 12.887], [7.341, 1.766, 11.778], [7.624, 4.59, 7.698], [2.857, 8.368, 10.141], [2.538, 1.061, 13.235], [0.195, 1.171, 14.978], [2.206, 0.272, 10.66], [8.337, 10.475, 7.958], [10.288, 6.881, 9.269], [7.386, 8.302, 9.006], [1.763, 3.796, 9.402], [0.382, 4.313, 14.635], [5.408, 3.419, 7.561], [9.9, 5.67, 8.263], [2.322, 10.288, 12.235], [4.086, 8.281, 11.247], [10.489, 1.35, 7.546], [3.357, 1.663, 6.266], [1.504, 4.874, 10.564], [8.288, 2.269, 6.626], [0.162, 4.88, 11.545], [3.33, 4.26, 17.617], [2.39, 2.487, 15.549], [0.014, 6.452, 12.03], [9.252, 4.658, 5.776], [2.946, 2.609, 7.547], [0.332, 9.541, 6.114], [4.183, 6.829, 11.892], [2.288, 4.052, 7.875], [7.985, 3.82, 6.307], [8.599, 2.178, 9.262], [7.213, 1.965, 10.159], [4.647, 9.438, 7.346], [2.714, 9.837, 9.409], [0.233, 6.815, 6.092], [1.908, 10.267, 8.065], [6.268, 4.406, 8.551], [8.918, 1.454, 7.864], [4.84, 5.424, 5.943], [7.426, 0.374, 12.665], [10.433, 8.205, 8.342], [1.6, 6.839, 12.496], [6.448, 3.421, 9.867], [7.622, 9.087, 7.621], [9.679, 7.156, 10.758], [4.16, 0.255, 6.493], [5.475, 5.844, 8.518], [5.849, 9.578, 14.86], [4.175, 7.852, 7.099], [10.364, 5.351, 6.731], [8.543, 8.26, 6.568], [1.026, 4.237, 6.874], [3.02, 5.985, 12.632], [10.167, 8.974, 15.136], [4.233, 2.712, 5.349], [6.562, 0.48, 9.739], [5.255, 3.833, 5.964], [6.586, 0.741, 18.462], [6.696, 0.79, 24.66], [6.878, 2.407, 20.488], [6.699, 4.29, 24.67], [1.444, 0.788, 24.661], [0.705, 7.852, 17.546], [2.74, 9.531, 24.292], [2.745, 4.736, 11.621], [6.939, 6.052, 20.646], [9.466, 2.538, 22.901], [8.13, 0.745, 20.937], [8.106, 4.395, 20.602], [0.42, 4.286, 21.027], [9.137, 7.79, 24.713], [6.744, 6.037, 22.709], [2.114, 2.856, 17.491], [8.426, 9.652, 19.036], [6.741, 9.54, 22.703], [1.463, 6.178, 20.64], [2.9, 3.483, 20.411], [5.575, 7.836, 21.067], [8.162, 7.562, 20.384], [6.745, 2.547, 22.706], [3.536, 1.516, 17.884], [4.245, 7.722, 19.324], [1.492, 6.034, 22.709], [2.743, 2.534, 24.294], [6.696, 7.791, 24.662], [6.78, 9.616, 20.486], [5.576, 2.849, 18.972], [7.992, 9.537, 24.287], [4.212, 9.533, 22.901], [0.078, 0.788, 23.187], [7.993, 2.536, 24.291], [2.289, 10.298, 15.93], [7.993, 6.037, 24.294], [2.741, 6.032, 24.296], [0.078, 7.787, 23.188], [3.886, 7.784, 24.719], [7.23, 9.63, 17.272], [3.891, 4.283, 24.721], [8.762, 2.774, 15.36], [5.327, 7.785, 23.191], [0.82, 2.367, 19.197], [4.215, 6.035, 22.908], [9.554, 0.795, 19.555], [1.444, 7.784, 24.664], [0.081, 4.288, 23.191], [2.885, 7.925, 20.922], [1.82, 9.562, 20.539], [9.137, 0.785, 24.712], [9.464, 9.538, 22.895], [8.247, 7.642, 17.505], [3.885, 0.779, 24.714], [1.495, 2.544, 22.707], [5.876, 8.848, 18.763], [0.352, 7.912, 20.952], [2.787, 0.932, 20.73], [4.429, 4.449, 19.304], [5.332, 4.287, 23.195], [2.884, 9.169, 18.714], [9.686, 4.149, 19.315], [5.636, 0.747, 21.053], [4.217, 2.537, 22.907], [1.491, 9.535, 22.705], [9.14, 4.285, 24.714], [5.326, 0.785, 23.189], [10.455, 6.042, 19.238], [9.745, 8.003, 19.058], [1.448, 4.287, 24.669], [6.007, 6.175, 16.143], [9.465, 6.037, 22.904], [0.602, 8.232, 14.107], [5.683, 2.603, 16.4], [8.663, 0.446, 16.58], [7.646, 6.159, 16.812], [3.663, 7.348, 17.116], [5.546, 4.279, 21.094], [8.765, 5.677, 15.589], [0.334, 0.866, 21.139], [9.76, 4.173, 15.724], [7.182, 8.861, 15.399], [1.807, 2.28, 20.815], [1.962, 7.785, 15.121], [0.377, 9.768, 19.143], [0.108, 3.863, 17.272], [3.654, 9.392, 12.349], [3.046, 5.97, 19.518], [1.883, 1.038, 14.871], [5.497, 10.452, 16.236], [8.044, 5.058, 18.002], [3.559, 5.743, 14.145], [5.623, 6.06, 19.076], [2.158, 8.56, 16.964], [4.35, 6.806, 15.469], [5.276, 1.558, 17.512], [4.765, 8.358, 14.682], [9.865, 7.05, 13.378], [8.575, 2.469, 19.098]]}, "structure_after_r2SCAN": {"cell_angstrom": [10.5, 10.5, 30.0], "elements": "O O Si O O Si O Si Si O O O Si O O O O O O O O O O Si O O O O O Si Si O Si Si O O O O Si O O O O Si Si O Si Si Si O O Si Si O Si O O O Si O O O Si O Si O O Si O O O Si O O Hf O O O Hf O Hf O O O O O O Hf O O Hf O O O O O Hf O Hf O Hf O Hf O Hf Hf O Hf Hf Hf O Hf O O Hf O O Hf O Hf O Hf O O O O O O O O Hf Hf O Hf O O O O Hf O Hf O O O V O O V O O O O V O V O O O O O V O O O O Ti Ti V O O O", "tags": "101110010000011110111100011001100101111000100010100000101101001000011010121221211211122112111121122211222212222121212122112212211112111222211212111111111111111111111111111", "positions_angstrom": [[5.538, 8.627, 10.783], [4.267, 9.809, 8.888], [8.93, 1.428, 15.119], [5.887, 10.608, 13.316], [7.738, 9.735, 11.577], [1.011, 0.326, 6.84], [6.202, 9.382, 6.967], [6.829, 9.407, 10.243], [4.406, 6.244, 7.309], [1.91, 1.123, 5.739], [3.037, 5.492, 7.7], [6.726, 3.792, 5.279], [10.164, 8.204, 6.728], [1.273, 6.316, 9.77], [8.334, 0.736, 13.808], [0.908, 9.629, 12.707], [7.315, 1.836, 11.726], [7.624, 4.59, 7.698], [2.82, 8.395, 10.125], [2.409, 1.201, 13.085], [0.032, 1.455, 14.782], [2.179, 0.341, 10.573], [8.337, 10.475, 7.958], [10.288, 6.881, 9.269], [7.386, 8.302, 9.006], [1.759, 3.816, 9.407], [0.127, 4.565, 14.363], [5.408, 3.419, 7.561], [9.9, 5.67, 8.263], [2.227, 10.38, 12.141], [4.031, 8.336, 11.25], [10.489, 1.35, 7.546], [3.357, 1.663, 6.266], [1.458, 4.89, 10.562], [8.288, 2.269, 6.626], [0.09, 4.912, 11.509], [3.157, 4.711, 17.314], [2.203, 2.84, 15.296], [-0.073, 6.483, 11.999], [9.252, 4.658, 5.776], [2.946, 2.609, 7.547], [0.332, 9.541, 6.114], [4.09, 6.899, 11.934], [2.288, 4.052, 7.875], [7.985, 3.82, 6.307], [8.599, 2.178, 9.262], [7.193, 1.98, 10.118], [4.647, 9.438, 7.346], [2.712, 9.856, 9.388], [0.233, 6.815, 6.092], [1.908, 10.267, 8.065], [6.268, 4.406, 8.551], [8.918, 1.454, 7.864], [4.84, 5.424, 5.943], [7.318, 0.458, 12.606], [10.433, 8.205, 8.342], [1.492, 6.902, 12.459], [6.434, 3.432, 9.855], [7.622, 9.087, 7.621], [9.617, 7.168, 10.714], [4.16, 0.255, 6.493], [5.475, 5.844, 8.518], [5.62, 9.798, 14.706], [4.175, 7.852, 7.099], [10.364, 5.351, 6.731], [8.543, 8.26, 6.568], [1.026, 4.237, 6.874], [2.903, 6.057, 12.632], [9.992, 9.21, 14.958], [4.233, 2.712, 5.349], [6.54, 0.488, 9.718], [5.255, 3.833, 5.964], [6.412, 1.132, 18.202], [6.492, 1.222, 24.389], [6.687, 2.837, 20.207], [6.495, 4.722, 24.399], [1.241, 1.22, 24.389], [0.547, 8.178, 17.372], [2.536, 9.962, 24.02], [2.67, 4.78, 11.652], [6.74, 6.458, 20.392], [9.262, 2.97, 22.63], [7.922, 1.179, 20.649], [7.927, 4.813, 20.342], [0.26, 4.672, 20.757], [8.934, 8.222, 24.441], [6.54, 6.468, 22.437], [1.942, 3.302, 17.222], [8.202, 10.01, 18.848], [6.537, 9.972, 22.432], [1.26, 6.604, 20.386], [2.723, 3.843, 20.09], [5.369, 8.252, 20.817], [7.978, 7.937, 20.165], [6.541, 2.978, 22.435], [3.36, 1.953, 17.628], [4.045, 8.121, 19.112], [1.289, 6.466, 22.437], [2.539, 2.966, 24.023], [6.493, 8.223, 24.39], [6.567, 10.053, 20.25], [5.422, 3.272, 18.658], [7.788, 9.968, 24.015], [4.009, 9.964, 22.63], [-0.125, 1.22, 22.915], [7.789, 2.968, 24.019], [2.131, 10.64, 15.768], [7.789, 6.469, 24.022], [2.538, 6.464, 24.024], [-0.126, 8.219, 22.916], [3.682, 8.216, 24.447], [7.031, 9.962, 17.083], [3.687, 4.714, 24.449], [8.566, 3.028, 15.231], [5.123, 8.216, 22.919], [0.632, 2.773, 18.902], [4.011, 6.466, 22.636], [9.325, 1.192, 19.232], [1.241, 8.216, 24.392], [-0.122, 4.719, 22.92], [2.65, 8.338, 20.674], [1.595, 9.987, 20.269], [8.934, 1.216, 24.44], [9.26, 9.97, 22.624], [8.062, 7.98, 17.304], [3.682, 1.211, 24.442], [1.291, 2.976, 22.436], [5.671, 9.247, 18.532], [0.142, 8.344, 20.692], [2.564, 1.336, 20.501], [4.253, 4.856, 19.016], [5.128, 4.718, 22.923], [2.705, 9.588, 18.485], [9.511, 4.543, 19.063], [5.428, 1.186, 20.777], [4.014, 2.969, 22.636], [1.287, 9.967, 22.433], [8.937, 4.717, 24.443], [5.123, 1.216, 22.917], [10.232, 6.436, 19.016], [9.538, 8.392, 18.83], [1.244, 4.719, 24.398], [5.792, 6.454, 15.995], [9.262, 6.469, 22.633], [0.429, 8.408, 13.973], [5.498, 2.902, 16.078], [8.606, 0.734, 16.527], [7.447, 6.509, 16.576], [3.467, 7.688, 16.996], [5.346, 4.691, 20.813], [8.512, 5.968, 15.32], [0.103, 1.299, 20.843], [9.525, 4.484, 15.484], [6.961, 9.1, 15.254], [1.592, 2.696, 20.542], [1.81, 8.042, 14.98], [0.167, 10.173, 18.854], [-0.066, 4.296, 17.004], [3.554, 9.48, 12.299], [2.869, 6.347, 19.328], [1.726, 1.351, 14.689], [5.296, 10.758, 16.024], [7.841, 5.397, 17.743], [3.354, 5.856, 14.171], [5.437, 6.473, 18.823], [1.979, 8.911, 16.787], [4.116, 7.044, 15.384], [5.095, 1.926, 17.253], [4.533, 8.585, 14.57], [9.747, 7.162, 13.295], [8.373, 2.892, 18.827]]}, "run_times": ["melt and quench of 2 cells with the learned potential PET-MAD, 64 runs (171 atoms): 2,806 to 5,474 s each on 4 vCPUs (AMD EPYC, Intel Xeon).", "r²SCAN relaxation, 127 runs (171 atoms): 115 to 875 s each on 16 vCPUs (AMD EPYC, Intel Xeon).", "HSE06 single point, 4 runs (171 atoms): 516 to 1,240 s each on 16 vCPUs (AMD EPYC, Intel Xeon)."]}